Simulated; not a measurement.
{"material": "amorphous SiO₂/largely crystalline HfO₂ with an oxide layer of 75% P and 25% In", "family": "dipole layers between amorphous silica and largely crystalline hafnia", "design": {"dopant": "P", "codopant": "In", "share": 25}, "added_cations_1e14_per_cm2": {"In": 1.81, "P": 5.44}, "method": "Learned potentials made this structure. NEP89 quenched the two films, and PET-MAD relaxed them, and then, with every mass set to 25 u, melted the middle of the stack at 5000 K, held it at 3200 K for 4.5 ps, cooled it to 1400 K in 9 ps and then to 100 K, and relaxed it. r²SCAN at 500 eV (PAW, Γ point, dipole correction) then relaxed it for up to 12 steps, towards 0.12 eV/Å. Atoms tagged 0 stayed where the potentials put them, and those tagged 2 moved as one body. The undoped stacks' and crystalline oxides' values were calculated beforehand in the DFT code, with the same PAW files. A threshold shift is the vacuum step of a blank, which is the same stack with a layer of HfO₂, less this stack's. In trials with P alone, no chain of bonds joined the silica to the hafnia in 3 of 16 cells. The shift of such a cell is that of two separate faces with the oxide between them, and not of a bonded gate stack.", "check_against_measurements": "This method missed its check: for six elements, differences between mean shifts were 0.32 V off, where 0.25 was allowed and predicting no change gives 0.44. That supports a large change's direction, and not its size. The other quantities are unchecked. No measured shift was compared for In. No measured shift was compared for P.", "limits": "There is no silicon channel, gate metal or fixed charge, and the layer was put at the interface by hand. The potentials have no explicit long-range electrostatics. PET-MAD's energies favour large dipoles more than r²SCAN's do, so it probably exaggerates differences between layers. The slab's free faces can set its gap. The melt's height is fixed by an assumed volume for each oxide, which the added thickness mostly repeats.", "note": "This is one small glass. Its step scatters from glass to glass by 0.6 to 1.2 V, depending on the layer, so only the mean of many is a prediction. A state's shares are as the DFT code divides it among the atoms, and another division would give other shares.", "zero_of_the_shifts": "The blank only adds HfO₂ to HfO₂, which should shift nothing, yet its vacuum step lies 0.26 ± 0.05 V from that of the stack with no layer, for an unknown cause. So the zero of these shifts is unsure by about that much, and those from the blank were mostly more negative than the measured ones.", "threshold_shift_of_all_cells_V": {"mean": -0.354, "standard_error": 0.098, "cells": 124, "mean_from_the_stack_with_no_layer": -0.081}, "r2SCAN": {"vacuum_step_hafnia_less_silica_eV": -2.594, "slab_gap_eV": 3.566, "highest_filled_state_shares": {"O": 0.95, "Si": 0.03, "Hf": 0.0, "In": 0.0, "P": 0.02}, "lowest_empty_state_shares": {"O": 0.39, "Si": 0.0, "Hf": 0.61, "In": 0.0, "P": 0.0}, "threshold_shift_V": 1.678, "largest_force_left_eV_per_angstrom": 0.09, "dopants": {"In": {"effective_coordination_number": 5.02, "oxygen_bond_angstrom": 2.125, "share_of_its_oxygens_on_Si": 0.1, "share_of_its_oxygens_on_Hf": 0.2}, "P": {"effective_coordination_number": 3.9, "oxygen_bond_angstrom": 1.537, "share_of_its_oxygens_on_Si": 0.0, "share_of_its_oxygens_on_Hf": 0.55}}, "Si_O_Si_bridges": 48, "oxygens_on_one_Si": 0, "O_O_bonds": 0}, "structure_from_the_learned_potentials": {"cell_angstrom": [10.5, 10.5, 31.0], "elements": "O O O O O O O O O O Si O O Si O Si O Si Si Si O O Si O Si Si O O O O O O O O O Si Si Si Si O O O O Si Si Si Si O O O O O O Si O Si Si Si O Si Si O O O Si O O O O O O O O O Hf O O Hf O O O O Hf Hf O Hf Hf O O O O O O O Hf Hf Hf O O O Hf O O O O Hf O O O O O Hf Hf O O O O Hf O O O Hf Hf O O Hf Hf O O O Hf O Hf O O Hf Hf O Hf O Hf O O O In O O O O O O P O O O O P O P P O O In P P O O O O O", "tags": "11111101011001100110110011000111111010000000110010101101010001010100000021221212222211112112111112211221111222121222221121212211222221111121221111111111111111111111111111", "positions_angstrom": [[1.862, 5.55, 12.55], [4.381, 6.575, 13.17], [9.456, 10.258, 11.204], [1.437, 0.314, 10.144], [10.153, 4.912, 11.494], [0.083, 3.61, 13.677], [4.453, 9.65, 7.185], [10.006, 0.897, 13.52], [8.537, 1.467, 6.736], [8.642, 6.984, 11.204], [3.464, 5.461, 12.353], [7.376, 3.233, 5.424], [0.946, 4.693, 7.425], [3.585, 2.332, 12.703], [5.738, 0.056, 10.97], [6.876, 3.673, 9.347], [5.668, 2.308, 6.948], [5.848, 0.129, 12.584], [1.689, 1.873, 10.508], [7.638, 4.477, 6.464], [7.647, 4.627, 10.406], [6.954, 2.118, 9.85], [7.037, 1.801, 6.209], [3.736, 7.984, 9.244], [0.496, 2.15, 13.173], [10.406, 10.282, 9.919], [4.227, 7.091, 6.837], [0.634, 2.072, 7.017], [2.06, 8.692, 7.319], [9.021, 8.821, 13.244], [6.059, 1.264, 18.032], [3.869, 5.754, 10.771], [7.429, 0.412, 12.932], [0.554, 2.224, 11.58], [9.666, 6.293, 13.528], [10.15, 5.696, 7.449], [8.608, 7.291, 12.82], [1.544, 3.213, 7.755], [5.978, 0.838, 9.596], [6.539, 0.26, 5.832], [0.088, 8.867, 9.151], [5.784, 6.479, 8.814], [7.687, 3.846, 7.962], [4.573, 2.698, 8.074], [5.594, 7.607, 12.746], [4.728, 6.917, 9.991], [0.469, 8.68, 7.569], [9.09, 5.178, 6.324], [5.608, 7.644, 11.124], [5.279, 3.87, 8.989], [5.386, 9.184, 13.192], [10.352, 9.984, 6.793], [3.137, 2.026, 11.194], [8.97, 10.36, 12.752], [9.738, 0.863, 8.924], [0.313, 5.174, 13.086], [5.798, 6.813, 7.207], [9.041, 5.547, 10.51], [4.536, 1.378, 9.03], [9.944, 0.983, 7.323], [3.575, 8.362, 7.655], [7.042, 7.106, 13.29], [6.461, 5.6, 6.378], [4.736, 9.331, 17.033], [6.073, 9.755, 7.048], [4.63, 1.564, 15.94], [9.519, 5.755, 8.942], [6.605, 8.215, 6.896], [3.15, 3.108, 7.414], [6.627, 10.364, 8.464], [1.504, 2.949, 9.342], [10.481, 7.232, 7.052], [4.681, 1.302, 23.759], [1.266, 7.616, 20.115], [1.179, 8.023, 25.149], [1.176, 9.277, 23.566], [6.493, 2.728, 21.763], [6.427, 5.438, 24.048], [4.441, 2.11, 20.552], [1.181, 6.551, 23.761], [6.427, 4.064, 25.519], [8.175, 9.279, 23.566], [9.928, 5.44, 24.049], [4.68, 2.771, 25.15], [2.916, 10.038, 21.718], [1.225, 4.055, 21.457], [10.179, 1.47, 20.312], [9.959, 5.32, 21.899], [8.178, 6.554, 23.758], [8.226, 2.193, 20.039], [9.988, 2.862, 21.702], [1.182, 4.026, 23.569], [9.632, 7.973, 21.351], [0.254, 2.249, 18.508], [2.686, 6.566, 19.014], [0.916, 9.105, 21.389], [2.994, 0.778, 20.055], [2.93, 1.624, 25.576], [2.928, 4.065, 25.527], [2.564, 9.94, 15.877], [8.171, 3.874, 21.405], [9.924, 1.625, 25.576], [2.93, 6.875, 25.576], [6.45, 5.178, 21.905], [7.652, 10.137, 19.68], [6.365, 9.535, 18.143], [6.049, 4.151, 19.234], [6.428, 9.315, 25.524], [8.179, 1.307, 23.75], [4.678, 6.554, 23.757], [3.882, 7.35, 20.453], [9.926, 0.189, 24.049], [4.87, 4.037, 21.474], [6.427, 6.872, 25.576], [9.928, 6.875, 25.575], [4.684, 9.278, 23.564], [4.676, 4.026, 23.568], [2.928, 0.189, 24.049], [1.028, 10.412, 19.917], [6.535, 7.908, 21.58], [1.177, 1.302, 23.766], [4.781, 8.742, 21.42], [4.68, 8.023, 25.148], [0.137, 4.105, 16.803], [2.929, 9.316, 25.518], [8.178, 2.773, 25.145], [6.376, 1.292, 20.358], [6.452, 0.039, 21.954], [8.178, 4.031, 23.563], [6.433, 1.622, 25.573], [8.178, 8.023, 25.15], [9.927, 4.066, 25.52], [6.431, 0.186, 24.048], [4.956, 10.041, 19.834], [1.135, 5.192, 19.798], [10.024, 6.392, 20.098], [7.998, 9.144, 21.456], [8.772, 2.566, 17.045], [1.178, 2.775, 25.153], [1.723, 2.246, 20.713], [2.929, 5.437, 24.053], [9.923, 9.316, 25.521], [9.834, 0.002, 21.839], [2.989, 4.878, 22.029], [2.516, 1.558, 15.787], [3.897, 3.919, 12.826], [7.772, 8.688, 16.894], [2.662, 8.34, 17.912], [9.263, 7.365, 18.474], [6.759, 7.619, 18.76], [4.552, 5.726, 17.755], [1.475, 4.811, 16.145], [6.358, 3.33, 16.554], [8.65, 4.895, 19.667], [2.182, 1.894, 13.628], [1.9, 5.754, 17.261], [3.214, 9.559, 17.199], [3.71, 4.628, 19.718], [7.917, 7.378, 17.725], [10.284, 2.583, 17.089], [7.739, 6.09, 16.944], [0.45, 1.667, 16.084], [7.809, 4.225, 17.844], [4.702, 4.476, 18.544], [5.403, 2.27, 17.014], [1.051, 5.538, 14.909], [3.026, 0.379, 18.064], [4.285, 3.091, 17.861], [2.458, 3.663, 15.944], [4.826, 1.343, 13.084]]}, "structure_after_r2SCAN": {"cell_angstrom": [10.5, 10.5, 31.0], "elements": "O O O O O O O O O O Si O O Si O Si O Si Si Si O O Si O Si Si O O O O O O O O O Si Si Si Si O O O O Si Si Si Si O O O O O O Si O Si Si Si O Si Si O O O Si O O O O O O O O O Hf O O Hf O O O O Hf Hf O Hf Hf O O O O O O O Hf Hf Hf O O O Hf O O O O Hf O O O O O Hf Hf O O O O Hf O O O Hf Hf O O Hf Hf O O O Hf O Hf O O Hf Hf O Hf O Hf O O O In O O O O O O P O O O O P O P P O O In P P O O O O O", "tags": "11111101011001100110110011000111111010000000110010101101010001010100000021221212222211112112111112211221111222121222221121212211222221111121221111111111111111111111111111", "positions_angstrom": [[1.86, 5.568, 12.536], [4.368, 6.601, 13.17], [9.463, 10.28, 11.21], [1.43, 0.322, 10.168], [10.142, 4.941, 11.464], [0.088, 3.679, 13.674], [4.453, 9.65, 7.185], [9.989, 0.95, 13.518], [8.537, 1.467, 6.736], [8.625, 7.012, 11.184], [3.465, 5.482, 12.345], [7.376, 3.233, 5.424], [0.946, 4.693, 7.425], [3.584, 2.359, 12.702], [5.733, 0.064, 10.975], [6.876, 3.673, 9.347], [5.668, 2.308, 6.948], [5.838, 0.148, 12.583], [1.684, 1.882, 10.51], [7.638, 4.477, 6.464], [7.635, 4.641, 10.409], [6.956, 2.12, 9.854], [7.037, 1.801, 6.209], [3.736, 7.984, 9.244], [0.474, 2.208, 13.163], [10.405, 10.283, 9.916], [4.227, 7.091, 6.837], [0.634, 2.072, 7.017], [2.06, 8.692, 7.319], [9.007, 8.852, 13.234], [6.016, 1.549, 18.042], [3.875, 5.761, 10.77], [7.419, 0.439, 12.93], [0.552, 2.269, 11.577], [9.653, 6.324, 13.494], [10.15, 5.696, 7.449], [8.59, 7.326, 12.796], [1.544, 3.213, 7.755], [5.978, 0.838, 9.596], [6.539, 0.26, 5.832], [0.088, 8.867, 9.151], [5.784, 6.479, 8.814], [7.687, 3.846, 7.962], [4.573, 2.698, 8.074], [5.581, 7.632, 12.742], [4.731, 6.925, 9.986], [0.469, 8.68, 7.569], [9.09, 5.178, 6.324], [5.601, 7.66, 11.123], [5.279, 3.87, 8.989], [5.376, 9.205, 13.197], [10.352, 9.984, 6.793], [3.128, 2.039, 11.205], [8.96, 10.396, 12.745], [9.738, 0.863, 8.924], [0.295, 5.221, 13.02], [5.798, 6.813, 7.207], [9.014, 5.57, 10.49], [4.536, 1.378, 9.03], [9.944, 0.983, 7.323], [3.575, 8.362, 7.655], [7.032, 7.128, 13.279], [6.461, 5.6, 6.378], [4.693, 9.611, 17.036], [6.073, 9.755, 7.048], [4.576, 1.85, 15.959], [9.519, 5.755, 8.942], [6.605, 8.215, 6.896], [3.15, 3.108, 7.414], [6.627, 10.364, 8.464], [1.504, 2.949, 9.342], [10.481, 7.232, 7.052], [4.642, 1.514, 23.773], [1.196, 7.879, 20.096], [1.14, 8.236, 25.163], [1.137, 9.489, 23.58], [6.446, 2.972, 21.774], [6.388, 5.651, 24.062], [4.39, 2.363, 20.57], [1.142, 6.764, 23.775], [6.388, 4.276, 25.533], [8.136, 9.491, 23.58], [9.889, 5.653, 24.063], [4.641, 2.984, 25.164], [2.877, 10.295, 21.74], [1.18, 4.294, 21.463], [10.127, 1.708, 20.325], [9.917, 5.56, 21.914], [8.139, 6.767, 23.772], [8.179, 2.433, 20.063], [9.944, 3.103, 21.707], [1.142, 4.238, 23.583], [9.594, 8.218, 21.376], [0.189, 2.504, 18.54], [2.628, 6.823, 19.01], [0.879, 9.348, 21.389], [2.948, 1.028, 20.065], [2.891, 1.836, 25.59], [2.889, 4.277, 25.541], [2.512, 10.181, 15.887], [8.126, 4.111, 21.41], [9.885, 1.838, 25.59], [2.891, 7.088, 25.59], [6.408, 5.415, 21.925], [7.607, 10.391, 19.69], [6.332, 9.831, 18.117], [6.01, 4.444, 19.254], [6.389, 9.528, 25.538], [8.14, 1.519, 23.764], [4.64, 6.766, 23.771], [3.802, 7.628, 20.49], [9.887, 0.402, 24.063], [4.826, 4.28, 21.481], [6.388, 7.085, 25.59], [9.889, 7.087, 25.589], [4.645, 9.49, 23.578], [4.636, 4.239, 23.582], [2.889, 0.402, 24.063], [0.989, 10.654, 19.929], [6.498, 8.163, 21.562], [1.138, 1.514, 23.78], [4.744, 9.0, 21.427], [4.641, 8.235, 25.162], [0.084, 4.341, 16.828], [2.89, 9.528, 25.532], [8.139, 2.986, 25.159], [6.33, 1.542, 20.37], [6.415, 0.279, 21.968], [8.139, 4.243, 23.577], [6.394, 1.834, 25.587], [8.139, 8.236, 25.164], [9.888, 4.279, 25.534], [6.392, 0.399, 24.062], [4.912, 10.295, 19.84], [1.091, 5.449, 19.827], [9.971, 6.64, 20.12], [7.959, 9.389, 21.459], [8.715, 2.814, 17.067], [1.139, 2.987, 25.167], [1.675, 2.489, 20.721], [2.89, 5.649, 24.067], [9.884, 9.529, 25.535], [9.801, 0.238, 21.858], [2.943, 5.101, 22.048], [2.455, 1.792, 15.794], [3.902, 3.944, 12.826], [7.744, 8.966, 16.909], [2.637, 8.605, 17.934], [9.167, 7.64, 18.536], [6.657, 7.897, 18.73], [4.503, 6.004, 17.77], [1.437, 5.027, 16.174], [6.306, 3.618, 16.562], [8.613, 5.134, 19.677], [2.164, 1.972, 13.638], [1.837, 5.996, 17.286], [3.17, 9.82, 17.203], [3.668, 4.903, 19.738], [7.848, 7.654, 17.741], [10.228, 2.823, 17.111], [7.704, 6.371, 16.948], [0.385, 1.884, 16.128], [7.767, 4.5, 17.832], [4.66, 4.761, 18.566], [5.351, 2.56, 17.024], [1.052, 5.698, 14.908], [2.974, 0.64, 18.072], [4.255, 3.366, 17.901], [2.425, 3.874, 16.042], [4.815, 1.36, 13.092]]}, "run_times": ["melt and quench of 2 cells with the learned potential PET-MAD, 64 runs (170 atoms): 2,141 to 4,055 s each on 4 vCPUs (AMD EPYC, Intel Xeon).", "r²SCAN relaxation, 128 runs (170 atoms): 120 to 1,456 s each on 16 vCPUs (AMD EPYC, Intel Xeon).", "HSE06 single point, 4 runs (170 atoms): 403 to 1,291 s each on 16 vCPUs (AMD EPYC, Intel Xeon)."]}